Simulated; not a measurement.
{"formula": "Ba2SrSi6", "space_group": "P6/mmm", "property": "electric field gradients and quadrupole couplings", "method": {"name": "r²SCAN", "program": "dft", "known_error": "In our tests on 74 crystals, 83 quadrupole couplings of various elements lay typically 10% from the measured ones, and within 25% four times in five, though small ones can be far off."}, "notes": ["The gradients are for atoms at rest. Vzz is the tensor's principal value of largest size. A coupling is the size of eQVzz/h, for the isotope's tabulated quadrupole moment Q (Stone, IAEA, INDC(NDS)-0833, 2021)."], "caution": "Some of these results are doubtful; see the notes after them.", "structure": {"cell": {"a": 7.119, "c": 5.002}, "sites": [["Ba", "2c", "1/3", "2/3", 0], ["Sr", "1a", 0, 0, 0], ["Si", "6k", 0.3324, 0, 0.5]], "relaxed_in": "r²SCAN", "starting_structure": "a calculated one from the Alexandria database"}, "values": {"sites": {"Ba": {"Vzz_1e21_V_per_m2": -2.59, "asymmetry": 0.0, "Vzz_axis": "along c", "isotope": "137Ba", "quadrupole_coupling_size_MHz": 14.8, "highest_NQR_line_MHz": 7.4}, "Sr": {"Vzz_1e21_V_per_m2": -1.53, "asymmetry": 0.0, "isotope": "87Sr", "quadrupole_coupling_size_MHz": 11.3, "highest_NQR_line_MHz": 1.88}, "Si": {"Vzz_1e21_V_per_m2": -3.16, "asymmetry": 0.17}}}, "ground_state": {"method": "r²SCAN", "program": "dft", "energy_above_hull_meV_per_atom": 76, "magnetic_order": "none"}, "notes_on_the_results": {"notes": ["At Sr and Si, a coarser mesh of k-points may change the gradient by up to a quarter, or by 0.04 × 10²¹ V/m² where it is small."]}, "run_times": {"this_property": ["r²SCAN single point with electric field gradients (9 atoms, 2,304 k-points): 8 s on 16 vCPUs (AMD EPYC).", "r²SCAN single point with electric field gradients (9 atoms, 1,053 k-points): 23 s on 4 vCPUs (Intel Xeon).", "Together these used 3.7 vCPU-minutes."]}}